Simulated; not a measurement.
{"material": "amorphous SiO₂/largely crystalline HfO₂ with an oxide layer of 75% Al and 25% Te", "family": "dipole layers between amorphous silica and largely crystalline hafnia", "design": {"dopant": "Al", "codopant": "Te", "share": 25}, "added_cations_1e14_per_cm2": {"Al": 5.44, "Te": 1.81}, "method": "Learned potentials made this structure. NEP89 quenched the two films, and PET-MAD relaxed them, and then, with every mass set to 25 u, melted the middle of the stack at 5000 K, held it at 3200 K for 4.5 ps, cooled it to 1400 K in 9 ps and then to 100 K, and relaxed it. r²SCAN at 500 eV (PAW, Γ point, dipole correction) then relaxed it for up to 12 steps, towards 0.12 eV/Å. Atoms tagged 0 stayed where the potentials put them, and those tagged 2 moved as one body. The undoped stacks' and crystalline oxides' values were calculated beforehand in the DFT code, with the same PAW files. A threshold shift is the vacuum step of a blank, which is the same stack with a layer of HfO₂, less this stack's.", "check_against_measurements": "This method missed its check: for six elements, differences between mean shifts were 0.32 V off, where 0.25 was allowed and predicting no change gives 0.44. That supports a large change's direction, and not its size. The other quantities are unchecked. Measured with Al alone, in other stacks: +40 mV for each 10¹⁴/cm² (Suarez-Segovia et al., IEEE Electron Device Letters), and +0.12 V for 0.56 nm of its oxide (Zheng et al., IEEE Transactions on Electron Devices, 2022). No measured shift was compared for Te.", "limits": "There is no silicon channel, gate metal or fixed charge, and the layer was put at the interface by hand. The potentials have no explicit long-range electrostatics. PET-MAD's energies favour large dipoles more than r²SCAN's do, so it probably exaggerates differences between layers. The slab's free faces can set its gap. The melt's height is fixed by an assumed volume for each oxide, which the added thickness mostly repeats.", "note": "This is one small glass. Its step scatters from glass to glass by 0.6 to 1.2 V, depending on the layer, so only the mean of many is a prediction. A state's shares are as the DFT code divides it among the atoms, and another division would give other shares.", "zero_of_the_shifts": "The blank only adds HfO₂ to HfO₂, which should shift nothing, yet its vacuum step lies 0.26 ± 0.05 V from that of the stack with no layer, for an unknown cause. So the zero of these shifts is unsure by about that much, and those from the blank were mostly more negative than the measured ones. This layer's mean shift is negative from the blank and positive from the stack with no layer, so the calculation doesn't show which way it moves a threshold.", "threshold_shift_of_all_cells_V": {"mean": -0.056, "standard_error": 0.079, "cells": 127, "mean_from_the_stack_with_no_layer": 0.21}, "r2SCAN": {"vacuum_step_hafnia_less_silica_eV": -1.883, "slab_gap_eV": 3.552, "highest_filled_state_shares": {"O": 0.92, "Si": 0.01, "Hf": 0.03, "Al": 0.01, "Te": 0.03}, "lowest_empty_state_shares": {"O": 0.44, "Si": 0.0, "Hf": 0.05, "Al": 0.01, "Te": 0.49}, "threshold_shift_V": 0.421, "largest_force_left_eV_per_angstrom": 0.077, "dopants": {"Al": {"effective_coordination_number": 4.07, "oxygen_bond_angstrom": 1.79, "share_of_its_oxygens_on_Si": 0.3, "share_of_its_oxygens_on_Hf": 0.55}, "Te": {"effective_coordination_number": 3.07, "oxygen_bond_angstrom": 1.912, "share_of_its_oxygens_on_Si": 0.17, "share_of_its_oxygens_on_Hf": 0.5}}, "Si_O_Si_bridges": 44, "oxygens_on_one_Si": 8, "O_O_bonds": 0}, "structure_from_the_learned_potentials": {"cell_angstrom": [10.5, 10.5, 29.0], "elements": "O Si O O O O O O O O O O O Si Si Si O O Si Si O O O O Si Si O Si Si O Si O Si O O O O Si O Si Si O O O Si O O O O O Si O O O O O O O Si O Si O Si O O Si Si Si Si O O O Hf O O Hf Hf O O O O O O O O O O O O Hf O O O Hf O Hf O O O O O O Hf O Hf O O Hf Hf Hf O O Hf O O O Hf Hf O O O O Hf O Hf Hf O Hf O Hf O Hf O O Hf Hf O O O Hf O O O Hf Al Al O Al O O O Al O O O O Al Al O O Te O O O Te", "tags": "011001110001000011001101111100011001001110000010100101100001111000110011111211222221112122211112112122211122112122221122112121221122211222111212111111111111111111111", "positions_angstrom": [[9.02, 7.674, 6.291], [9.454, 8.779, 12.17], [2.918, 7.715, 11.084], [6.569, 7.898, 8.901], [5.704, 0.952, 7.943], [2.661, 10.332, 15.256], [6.182, 6.667, 13.61], [2.716, 1.346, 10.357], [7.184, 9.766, 6.353], [5.627, 4.313, 5.725], [6.888, 3.154, 7.61], [1.81, 2.247, 12.703], [9.786, 10.264, 6.251], [10.114, 6.482, 6.629], [3.222, 9.884, 6.571], [6.782, 3.162, 5.982], [0.571, 9.064, 12.134], [1.672, 6.146, 17.713], [4.653, 4.762, 6.991], [9.652, 3.538, 6.266], [4.873, 6.284, 10.156], [0.471, 7.075, 10.648], [3.261, 10.345, 8.123], [5.845, 2.697, 9.983], [6.523, 5.048, 13.49], [3.204, 6.506, 10.012], [1.601, 9.559, 9.912], [1.431, 8.368, 10.939], [9.175, 4.836, 8.888], [6.327, 1.685, 5.491], [5.993, 0.391, 6.419], [7.011, 10.105, 10.395], [3.97, 10.254, 14.302], [0.166, 2.249, 6.124], [3.303, 5.57, 6.566], [0.34, 5.269, 12.573], [5.41, 5.811, 7.957], [2.508, 6.942, 6.983], [6.57, 9.289, 12.915], [5.821, 2.744, 11.595], [7.744, 8.862, 9.623], [2.224, 7.022, 8.576], [3.272, 8.268, 6.491], [9.987, 6.098, 8.221], [8.67, 9.215, 6.782], [1.891, 0.118, 5.95], [8.633, 8.21, 10.839], [4.352, 3.371, 7.827], [6.744, 1.507, 12.17], [10.084, 5.055, 5.819], [0.534, 0.724, 6.653], [10.038, 4.576, 10.236], [1.067, 7.062, 6.272], [3.421, 0.097, 12.75], [6.23, 4.24, 12.075], [8.748, 9.251, 8.403], [8.274, 3.358, 5.41], [9.363, 3.619, 7.849], [5.638, 2.512, 8.416], [4.312, 2.488, 12.1], [7.224, 10.457, 11.987], [6.679, 2.966, 16.319], [0.667, 5.497, 11.016], [4.597, 10.316, 5.851], [0.81, 0.624, 8.283], [6.348, 6.304, 9.156], [3.064, 1.474, 11.96], [6.192, 8.245, 14.141], [2.168, 0.381, 9.173], [7.698, 5.417, 9.152], [8.807, 10.289, 12.388], [2.251, 5.24, 10.534], [2.514, 5.92, 15.906], [8.633, 1.5, 18.026], [5.458, 8.822, 17.98], [1.846, 0.77, 23.158], [1.869, 10.41, 19.503], [0.312, 6.114, 19.864], [3.595, 7.169, 23.589], [3.595, 9.976, 23.53], [7.094, 9.978, 23.538], [7.097, 1.92, 23.588], [3.596, 4.727, 23.535], [7.259, 8.867, 19.852], [7.243, 3.764, 19.884], [3.314, 6.172, 19.649], [8.836, 4.773, 21.582], [10.43, 0.753, 16.42], [8.845, 7.495, 21.774], [8.845, 0.773, 23.16], [5.344, 10.021, 21.576], [6.984, 0.916, 19.782], [1.72, 9.078, 17.841], [5.319, 10.19, 19.39], [0.285, 8.841, 19.968], [1.846, 6.021, 23.162], [0.008, 3.567, 19.851], [4.668, 8.777, 14.454], [8.835, 10.022, 21.576], [10.266, 3.157, 14.432], [7.094, 4.729, 23.543], [5.345, 4.773, 21.581], [5.347, 0.772, 23.162], [4.377, 5.967, 16.375], [5.106, 5.278, 19.615], [3.297, 8.818, 19.938], [3.596, 1.917, 23.588], [0.096, 3.358, 22.062], [0.022, 2.284, 18.083], [1.762, 4.706, 19.402], [1.843, 4.769, 21.58], [5.266, 4.052, 18.054], [3.598, 8.607, 22.059], [1.846, 2.242, 21.77], [5.346, 7.494, 21.776], [1.843, 10.018, 21.575], [1.725, 7.559, 19.2], [8.942, 5.249, 19.474], [0.094, 9.977, 23.528], [0.097, 7.169, 23.588], [1.93, 1.085, 17.721], [3.874, 2.796, 16.158], [0.096, 8.606, 22.058], [9.16, 4.124, 17.71], [7.096, 3.363, 22.065], [8.667, 10.379, 19.5], [7.097, 7.171, 23.59], [3.596, 3.358, 22.062], [10.339, 8.963, 15.647], [6.921, 2.505, 18.294], [0.098, 1.918, 23.587], [8.844, 6.023, 23.165], [5.348, 2.245, 21.776], [6.763, 6.293, 19.253], [7.071, 7.72, 17.757], [5.347, 6.022, 23.166], [8.846, 2.246, 21.774], [0.095, 4.727, 23.533], [8.463, 9.414, 17.605], [3.585, 2.365, 18.07], [3.522, 3.585, 19.871], [1.846, 7.492, 21.772], [5.552, 4.227, 14.56], [7.095, 8.612, 22.062], [5.337, 2.456, 15.265], [8.834, 5.547, 16.639], [1.743, 7.332, 14.85], [5.69, 4.775, 16.358], [1.718, 3.511, 17.799], [2.17, 4.41, 14.635], [7.09, 5.864, 16.532], [0.031, 7.476, 14.643], [9.944, 5.875, 15.3], [3.606, 0.882, 19.662], [8.982, 6.703, 17.998], [9.311, 7.782, 13.418], [9.77, 4.758, 13.834], [1.45, 10.176, 16.476], [0.058, 0.909, 19.559], [7.174, 8.453, 15.485], [1.569, 2.648, 14.581], [5.339, 1.262, 17.964], [5.096, 0.893, 14.598], [8.064, 4.773, 13.767], [8.843, 10.136, 15.868]]}, "structure_after_r2SCAN": {"cell_angstrom": [10.5, 10.5, 29.0], "elements": "O Si O O O O O O O O O O O Si Si Si O O Si Si O O O O Si Si O Si Si O Si O Si O O O O Si O Si Si O O O Si O O O O O Si O O O O O O O Si O Si O Si O O Si Si Si Si O O O Hf O O Hf Hf O O O O O O O O O O O O Hf O O O Hf O Hf O O O O O O Hf O Hf O O Hf Hf Hf O O Hf O O O Hf Hf O O O O Hf O Hf Hf O Hf O Hf O Hf O O Hf Hf O O O Hf O O O Hf Al Al O Al O O O Al O O O O Al Al O O Te O O O Te", "tags": "011001110001000011001101111100011001001110000010100101100001111000110011111211222221112122211112112122211122112122221122112121221122211222111212111111111111111111111", "positions_angstrom": [[9.02, 7.674, 6.291], [9.364, 8.771, 12.125], [2.886, 7.727, 11.099], [6.569, 7.898, 8.901], [5.704, 0.952, 7.943], [2.424, 10.312, 15.032], [6.002, 6.67, 13.4], [2.721, 1.444, 10.256], [7.184, 9.766, 6.353], [5.627, 4.313, 5.725], [6.888, 3.154, 7.61], [1.74, 2.308, 12.572], [9.786, 10.264, 6.251], [10.114, 6.482, 6.629], [3.222, 9.884, 6.571], [6.782, 3.162, 5.982], [0.486, 9.028, 12.155], [1.362, 6.181, 17.483], [4.653, 4.762, 6.991], [9.652, 3.538, 6.266], [4.85, 6.299, 10.147], [0.45, 7.111, 10.582], [3.261, 10.345, 8.123], [5.821, 2.657, 9.974], [6.37, 5.066, 13.378], [3.186, 6.526, 10.018], [1.605, 9.622, 9.997], [1.402, 8.384, 10.961], [9.175, 4.836, 8.888], [6.327, 1.685, 5.491], [5.993, 0.391, 6.419], [6.999, 10.154, 10.326], [3.758, 10.212, 14.121], [0.166, 2.249, 6.124], [3.303, 5.57, 6.566], [0.213, 5.374, 12.523], [5.41, 5.811, 7.957], [2.508, 6.942, 6.983], [6.428, 9.296, 12.777], [5.783, 2.737, 11.568], [7.714, 8.884, 9.589], [2.224, 7.022, 8.576], [3.272, 8.268, 6.491], [9.987, 6.098, 8.221], [8.67, 9.215, 6.782], [1.891, 0.118, 5.95], [8.578, 8.21, 10.794], [4.352, 3.371, 7.827], [6.703, 1.517, 12.168], [10.084, 5.055, 5.819], [0.534, 0.724, 6.653], [10.04, 4.571, 10.223], [1.067, 7.062, 6.272], [3.27, 0.094, 12.567], [6.223, 4.242, 11.959], [8.748, 9.251, 8.403], [8.274, 3.358, 5.41], [9.363, 3.619, 7.849], [5.638, 2.512, 8.416], [4.278, 2.495, 12.099], [7.154, 10.468, 11.925], [6.387, 2.958, 16.084], [0.638, 5.539, 10.983], [4.597, 10.316, 5.851], [0.81, 0.624, 8.283], [6.348, 6.304, 9.156], [2.999, 1.528, 11.863], [5.975, 8.231, 13.946], [2.168, 0.381, 9.173], [7.698, 5.417, 9.152], [8.721, 10.276, 12.376], [2.226, 5.266, 10.553], [2.267, 5.896, 15.724], [8.308, 1.507, 17.74], [5.129, 8.824, 17.682], [1.497, 0.81, 22.863], [1.529, 10.455, 19.216], [-0.033, 6.14, 19.597], [3.246, 7.208, 23.294], [3.246, 10.015, 23.235], [6.744, 10.017, 23.243], [6.747, 1.959, 23.293], [3.246, 4.766, 23.24], [6.924, 8.893, 19.555], [6.919, 3.775, 19.602], [2.977, 6.202, 19.408], [8.486, 4.812, 21.287], [10.123, 0.762, 16.146], [8.495, 7.534, 21.479], [8.495, 0.812, 22.865], [4.994, 10.06, 21.282], [6.646, 0.92, 19.502], [1.408, 9.109, 17.593], [4.969, 10.182, 19.09], [-0.069, 8.887, 19.681], [1.496, 6.06, 22.867], [-0.321, 3.589, 19.561], [4.44, 8.727, 14.224], [8.485, 10.061, 21.281], [10.08, 3.143, 14.207], [6.744, 4.768, 23.248], [4.995, 4.812, 21.286], [4.997, 0.811, 22.867], [4.111, 5.928, 16.266], [4.752, 5.3, 19.313], [2.981, 8.863, 19.658], [3.246, 1.956, 23.293], [-0.253, 3.397, 21.767], [-0.318, 2.317, 17.774], [1.42, 4.735, 19.116], [1.494, 4.808, 21.285], [4.944, 3.992, 17.811], [3.248, 8.646, 21.764], [1.497, 2.282, 21.476], [4.996, 7.533, 21.482], [1.493, 10.057, 21.28], [1.388, 7.592, 18.947], [8.613, 5.264, 19.188], [-0.256, 10.016, 23.233], [-0.253, 7.208, 23.293], [1.612, 1.111, 17.426], [3.579, 2.774, 15.859], [-0.253, 8.645, 21.763], [8.878, 4.137, 17.424], [6.746, 3.402, 21.77], [8.349, 10.402, 19.213], [6.748, 7.21, 23.296], [3.247, 3.397, 21.767], [10.15, 8.979, 15.449], [6.581, 2.479, 18.054], [-0.252, 1.957, 23.292], [8.495, 6.062, 22.87], [4.998, 2.284, 21.481], [6.4, 6.31, 18.968], [6.755, 7.734, 17.478], [4.997, 6.061, 22.871], [8.496, 2.285, 21.479], [-0.255, 4.766, 23.238], [8.206, 9.416, 17.338], [3.267, 2.374, 17.798], [3.169, 3.615, 19.583], [1.496, 7.531, 21.478], [5.306, 4.242, 14.345], [6.746, 8.651, 21.767], [5.076, 2.428, 15.024], [8.542, 5.554, 16.356], [1.604, 7.357, 14.678], [5.424, 4.739, 16.146], [1.406, 3.547, 17.491], [1.946, 4.41, 14.432], [6.799, 5.846, 16.279], [-0.107, 7.463, 14.492], [9.823, 5.878, 15.169], [3.267, 0.924, 19.384], [8.656, 6.713, 17.728], [9.125, 7.751, 13.329], [9.614, 4.775, 13.71], [1.16, 10.17, 16.203], [-0.273, 0.953, 19.264], [6.922, 8.421, 15.302], [1.378, 2.65, 14.428], [4.998, 1.237, 17.68], [4.901, 0.818, 14.46], [7.893, 4.818, 13.795], [8.609, 10.104, 15.606]]}, "run_times": ["melt and quench of 2 cells with the learned potential PET-MAD, 64 runs (165 atoms): 1,908 to 4,987 s each on 4 vCPUs (AMD EPYC, Intel Xeon).", "r²SCAN relaxation, 128 runs (165 atoms): 108 to 736 s each on 16 vCPUs (AMD EPYC, Intel Xeon).", "HSE06 single point, 4 runs (165 atoms): 373 to 729 s each on 16 vCPUs (AMD EPYC, Intel Xeon)."]}